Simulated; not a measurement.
{"formula": "ZnWO4", "space_group": "P2_1/c", "property": "Seebeck coefficient against doping and temperature", "of": {"carriers": "holes"}, "method": {"name": "Boltzmann equation at a constant relaxation time, on HSE06's bands with spin–orbit coupling, as our own script fitted them to its levels and r²SCAN's", "program": "The DFT code and BoltzTraP2 26.3.1", "known_error": "In our only tests with gaps over 1 eV in r²SCAN, on three oxides and TiCoSb, whose gaps reach 2.2 eV, it fell short of all 14 measured coefficients, typically by a third."}, "notes": ["BoltzTraP2 interpolated the bands from 400 k-points that symmetry leaves distinct, and misses further points near the edges by about 1 meV.", "Each mass is that of one parabolic band with as many holes and the same conductivity or Seebeck coefficient.", "The values without an axis are for grains of all orientations side by side. In so low a symmetry the axes are the conductivity's principal ones, which are found anew at each doping and temperature.", "While one sign of carrier conducts, the coefficient depends on how the relaxation time changes with energy, and not on its length. The second set of values has scattering in proportion to the density of states, which in doped crystals missed measurements by more, nearly always falling short, and sometimes had the wrong sign.", "Doping only moves the Fermi level in the static crystal's bands, which is crude at 10²¹ per cm³. Phonon drag and polarons are left out, and whether the crystal can be so doped or so heated isn't calculated."], "caution": "The crystal's structure or ground state is in some doubt; see the notes after the results.", "values": {"net_doping_per_cm3": [1e+18, 1e+19, 1e+20, 1e+21], "seebeck_coefficient_microvolt_per_K": {"300 K": [465, 271, 109, 51], "600 K": [573, 377, 197, 97], "900 K": [655, 458, 271, 135]}, "seebeck_coefficient_with_scattering_by_density_of_states_microvolt_per_K": {"300 K": [405, 214, 63, -5], "600 K": [499, 302, 122, 8], "900 K": [559, 362, 173, 29]}, "seebeck_coefficient_by_axis_microvolt_per_K": {"best conducting": {"300 K": [469, 276, 114, 51], "600 K": [582, 385, 205, 93], "900 K": [660, 463, 274, 129]}, "second": {"300 K": [460, 266, 104, 50], "600 K": [565, 369, 190, 95], "900 K": [646, 449, 262, 155]}, "third": {"300 K": [460, 267, 104, 55], "600 K": [564, 367, 187, 109], "900 K": [652, 455, 270, 131]}}, "conductivity_over_relaxation_time_1e18_per_ohm_m_s": {"300 K": [0.034, 0.34, 3.1, 24], "600 K": [0.03, 0.3, 2.8, 23], "900 K": [0.026, 0.26, 2.5, 20]}, "conductivity_over_relaxation_time_by_axis_1e18_per_ohm_m_s": {"best conducting": {"300 K": [0.049, 0.49, 4.7, 42], "600 K": [0.046, 0.46, 4.4, 39], "900 K": [0.041, 0.41, 4.0, 33]}, "second": {"300 K": [0.027, 0.26, 2.3, 16], "600 K": [0.023, 0.22, 2.1, 15], "900 K": [0.019, 0.19, 1.8, 14]}, "third": {"300 K": [0.026, 0.26, 2.3, 14], "600 K": [0.022, 0.22, 2.0, 14], "900 K": [0.018, 0.18, 1.7, 14]}}, "fermi_level_below_the_valence_band_top_eV": {"300 K": [-0.07, -0.01, 0.08, 0.31], "600 K": [-0.21, -0.09, 0.05, 0.29], "900 K": [-0.38, -0.2, -0.01, 0.25]}, "conductivity_mass_in_electron_masses": {"300 K": [0.82, 0.83, 0.91, 1.2], "600 K": [0.93, 0.94, 0.99, 1.2], "900 K": [1.1, 1.1, 1.1, 1.4]}, "seebeck_mass_in_electron_masses": {"300 K": [0.8, 0.81, 0.86, 1.7], "600 K": [0.93, 0.94, 1.0, 1.7], "900 K": [1.2, 1.2, 1.2, 1.8]}, "highest_power_factor_over_relaxation_time_1e10_W_per_m_K2_s": {"300 K": 6.4, "600 K": 21, "900 K": 37}, "doping_at_that_power_factor_per_cm3": {"300 K": 1e+21, "600 K": 1e+21, "900 K": 1e+21}, "seebeck_coefficient_at_that_power_factor_microvolt_per_K": {"300 K": 51, "600 K": 97, "900 K": 135}, "with_a_coefficient_of_at_least_100_microvolt_per_K": {"highest_power_factor_over_relaxation_time_1e10_W_per_m_K2_s": {"300 K": 3.7, "600 K": 21}, "doping_at_that_power_factor_per_cm3": {"300 K": 7e+19, "600 K": 9e+20}, "seebeck_coefficient_at_that_power_factor_microvolt_per_K": {"300 K": 129, "600 K": 100}}, "gap_of_these_bands_eV": 2.03}, "structure": {"cell": {"a": 5.543, "b": 4.673, "c": 5.565, "beta": 112.39}, "sites": [["Zn", "2a", 0, 0, 0], ["W", "2d", 0.5, 0, 0.5], ["O", "4e", 0.1815, 0.1894, 0.3835], ["O", "4e", 0.3667, 0.7208, 0.6833]], "relaxed_in": "r²SCAN", "starting_structure": "a calculated one from the Alexandria database"}, "ground_state": {"method": "r²SCAN", "program": "dft", "energy_above_hull_meV_per_atom": 105, "magnetic_order": "none"}, "notes_on_the_results": {"notes": ["The bands are r²SCAN's, corrected by a fit to HSE06's own levels at 48 k-points. Near the edges the fit misses a point that is left out of it by about 6 meV, on average.", "The bands have a gap of 2.03 eV, against a gap of 1.08 eV in r²SCAN with spin–orbit coupling.", "Within 0.3 eV of their top, the valence bands have maxima at the zone-boundary point k = (0.5, 0, 0) (one valley). Here k is in the reciprocal axes of the conventional cell. Valleys with a barrier of under 15 meV between them count as one.", "The highest power factor is sought among the dopings of 10¹⁷ to 10²¹ per cm³ that give the coefficient the carriers' own sign, and leave the Fermi level within 0.5 eV of the gap. At 300, 600 and 900 K it is still rising at one of those limits. At 300 and 600 K its coefficient is under 100 μV/K in size, so the carriers' own conduction of heat would leave a poor thermoelectric.", "The remaining notes are on the crystal's structure and ground state.", "The crystal lies 105 meV per atom above another structure of this formula, a measured one (COD 1520641) in space group P2/c.", "At its size, the gap in r²SCAN is typically 20 to 40% too narrow, by our tests, and can be under half the real one."]}, "run_times": {"this_property": ["r²SCAN+SOC single point with band energies, 8 runs (12 atoms, 64 k-points): from 4 s (bands at 12 k-points) to 27 s (bands at 86 k-points) on 16 vCPUs, summing to 1.9 min.", "Gaussian-process model of a hybrid's correction to the bands, 3 runs: 1 s each on 4 vCPUs (AMD EPYC), summing to 3 s.", "HSE06+SOC single point with band energies, 2 runs (12 atoms, 30 k-points, light settings): 45 s (bands at 20 k-points) and 89 s (bands at 16 k-points) on 16 vCPUs (Intel Xeon).", "BoltzTraP2, band interpolation and Boltzmann transport (12 atoms, 8 bands, 400 irreducible k-points): 5 s on 4 vCPUs (AMD EPYC).", "BoltzTraP2, band interpolation and search for valleys (12 atoms, 8 bands, 400 irreducible k-points): 3 s on 4 vCPUs (AMD EPYC).", "Together these used 67 vCPU-minutes."]}}